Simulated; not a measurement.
{"formula": "Ta2CoRhGe2", "space_group": "Pm", "property": "Bader charges", "method": {"name": "r²SCAN, with Bader's analysis of the density", "program": "our DFT code", "known_error": "In our tests on over 100 crystals, our DFT code's and VASP's mean charges of an element differed by 0.01 e in the median, and by about 0.3 e at most, in perchlorates, where our DFT code's match a calculation with all the electrons."}, "notes": ["Sites are numbered by element in the order of the structure's list, and are given only where an element's atoms differ by 0.05 e or more.", "A Bader charge is not an oxidation state: in a salt it's usually smaller, and in an alloy it also counts how the atoms share the space.", "Our own script averages the atoms' charges, and gives any maximum of the density on a bond between two like atoms of a non-metal or metalloid to those atoms.", "The values leave out spin–orbit coupling.", "The remaining notes are on the crystal's structure and ground state.", "r²SCAN puts the magnetic metals Cr, Fe and Co too low in energy beside many of their compounds, so one that has been made can seem unstable, most of all where that element is among its competing phases.", "In an intermetallic compound, boride, carbide or silicide of a transition metal, the gap in r²SCAN can be too wide as well as too narrow."], "values": {"mean_charges_e": {"Ta": 1.44, "Co": -0.92, "Rh": -1.31, "Ge": -0.33}, "charges_of_unlike_sites_e": {"Ta1": 1.44, "Ta2": 1.49, "Ta3": 1.39, "Ta4": 1.45, "Ta5": 1.4, "Ta6": 1.44, "Ta7": 1.53, "Ta8": 1.4, "Ge1": -0.46, "Ge2": -0.33, "Ge3": -0.28, "Ge4": -0.25, "Ge5": -0.35, "Ge6": -0.25, "Ge7": -0.39, "Ge8": -0.33}, "mean_basin_volumes_Å3": {"Ta": 14.6, "Co": 14.2, "Rh": 19.2, "Ge": 17.5}}, "structure": {"cell": {"a": 7.121, "b": 4.094, "c": 13.613, "beta": 99.74}, "sites": [["Ta", "1a", 0, 0, 0], ["Ta", "1a", 0.2398, 0, 0.7486], ["Ta", "1a", 0.4867, 0, 0.4862], ["Ta", "1a", 0.7514, 0, 0.2478], ["Ta", "1b", 0.2324, 0.5, 0.2454], ["Ta", "1b", 0.4775, 0.5, 0.9923], ["Ta", "1b", 0.7373, 0.5, 0.7437], ["Ta", "1b", 0.9874, 0.5, 0.4866], ["Co", "1a", 0.0545, 0, 0.1844], ["Co", "1a", 0.299, 0, 0.9328], ["Co", "1a", 0.803, 0, 0.4283], ["Co", "1b", 0.2995, 0.5, 0.427], ["Rh", "1a", 0.5489, 0, 0.6787], ["Rh", "1b", 0.0507, 0.5, 0.6802], ["Rh", "1b", 0.5528, 0.5, 0.1827], ["Rh", "1b", 0.8023, 0.5, 0.934], ["Ge", "1a", 0.1166, 0, 0.3686], ["Ge", "1a", 0.3584, 0, 0.1188], ["Ge", "1a", 0.6058, 0, 0.8716], ["Ge", "1a", 0.8611, 0, 0.6097], ["Ge", "1b", 0.1192, 0.5, 0.8719], ["Ge", "1b", 0.359, 0.5, 0.6092], ["Ge", "1b", 0.6153, 0.5, 0.3718], ["Ge", "1b", 0.8732, 0.5, 0.1234]], "relaxed_in": "r²SCAN", "starting_structure": "a calculated one from the Open Quantum Materials Database"}, "ground_state": {"method": "r²SCAN", "program": "our DFT code", "energy_above_hull_meV_per_atom": 19, "magnetic_order": "none"}, "run_times": {"this_property": ["Our DFT code, r²SCAN single point with Bader charges (24 atoms, 120 k-points): 42 s on 16 vCPUs (AMD EPYC)."]}}